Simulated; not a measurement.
{"material": "amorphous Si₇₃H₂₇ at 2.288 g/cm³", "nominal_atomic_percent": {"H": 27.0, "Si": 73.0}, "how_its_cells_were_made": "Learned potentials (NEPs) cooled 6 melts of about 126 atoms (starting temperature 1700 to 2100 K) at 4.7 to 280 K/ps, at the stated density. Of several coolings of each, the amorphous one of lowest energy was annealed by the learned potential PET-MAD. The amorphous ones were 5 from NEP89 and 1 from the NEP fitted to PBEsol. VASP, in r²SCAN+rVV10 without spin, then relaxed each glass's atoms at 0 K. Springs hindered gas molecules from forming while it was hot. The density is an input. So fast a quench leaves far more dangling bonds than a real film has, and the composition may really crystallise or unmix.", "cells": 6, "density": {"method": "It's an input.", "g_per_cm3": 2.29}, "pressure": {"method": "The static pressure at that density, in r²SCAN+rVV10 by our DFT code.", "known_error": "It was within 1.5 GPa of VASP's in 19 films. It depends on the quench, and isn't a prediction of a deposited film's stress.", "gpa": 5.5}, "thermal_conductivity": {"method": "Calculated by the harmonic theory of Allen and Feldman, in r²SCAN+rVV10 without spin, by our plane-wave PAW DFT code. That relaxed each cell's atoms again at its volume, to 0.003 eV/Å, and found its force constants by perturbation theory, at 500 eV and the k-point (¼, ¼, ¼). They were interpolated to 4×4×4 wavevectors. The long-ranged forces of the Born charges are left out in every cell, where the filled and empty levels at that k-point, which may be a defect's, lie within 0.5 eV, and the levels there are smeared by 0.05 eV. A mode's diffusivity sums its couplings to the others by the heat flux, and we gave that sum's delta function a Gaussian's standard deviation of 1.1 meV, which is four spacings of the lower half of the modes. The modes have Bose–Einstein statistics, and the structure is frozen at every temperature. Anharmonicity, the long free paths of sound waves, any electrons' heat and a film's interfaces are left out.", "known_error": "It failed its check, and can read far too low. For 17 films of silicon nitride, silicon and carbon at room temperature, it gave a median 0.7 of the measured value, and 0.4 to 1.0 for eight in ten. It told them apart no better than one constant does. Hydrogenated silicon came out at a third of the measured value, and a bulk diamond-like carbon at under a tenth. Three carbon films read 0.8 to 1.5 at room temperature, and 0.4 to 0.9 at 100 K.", "numerical_tests": "In tests on ten networks' cells, more k-points moved the value at 300 K by 1% or less, and the Born charges' forces by up to 3%. Twice the atoms raised silicon's by 11%. VASP's force constants, with our own sum, agreed within about 1% in one cell.", "cautions": ["Some of these results are doubtful; see the notes after them."], "at_300_k_w_per_m_k": 0.607, "its_standard_error_over_the_cells": 0.005, "by_cell_at_300_k_w_per_m_k": {"1": 0.601, "2": 0.617, "3": 0.594, "4": 0.626, "5": 0.597, "6": 0.61}, "thermal_diffusivity_at_300_k_mm2_per_s": 0.326, "by_temperature_w_per_m_k": {"100 K": 0.375, "150 K": 0.479, "200 K": 0.542, "250 K": 0.582, "300 K": 0.607, "400 K": 0.637, "500 K": 0.652, "600 K": 0.661}, "notes_on_the_results": {"cautions": ["In every cell, halving or doubling the Gaussian changes the value at 100 K by 10 to 16%."]}}, "minimum_thermal_conductivity": {"method": "Cahill and Pohl's formula, for comparison, with the speeds of sound from Voigt's averages of VASP's r²SCAN+rVV10 elastic constants. For those a learned potential proposed how the ions follow a strain.", "known_error": "For 17 films, the value at 300 K was a median 0.75 of the measured one, and 0.55 to 1.5 for eight in ten. It told them apart no better than one constant does.", "longitudinal_and_transverse_speeds_km_per_s": [7.42, 4.14], "at_300_k_w_per_m_k": 1.2, "at_high_temperature_w_per_m_k": 1.4}, "thermodynamics": {"method": "Our harmonic sums over the same r²SCAN+rVV10 modes of our DFT code, at constant volume.", "known_error": "They weren't checked against measurements. They leave out anharmonicity, expansion, the glass transition and the configurational entropy.", "heat_capacity_j_per_g_k": {"100 K": 0.314, "150 K": 0.486, "200 K": 0.628, "250 K": 0.736, "300 K": 0.814, "400 K": 0.917, "500 K": 0.979, "600 K": 1.02}, "vibrational_entropy_at_300_k_j_per_k_and_mole_of_atoms": 16.7, "zero_point_energy_mev_per_atom": 100.0}, "vibrations": {"method": "Our sums over the same harmonic r²SCAN+rVV10 modes and Allen–Feldman diffusivities of our DFT code, with the cells pooled. A participation ratio is 1 where all atoms share a mode's energy equally.", "known_error": "They weren't checked against measurements. In four cells of various glasses, VASP's wavenumbers agreed within about 5 cm⁻¹ (root mean square). So small a cell describes the lowest band poorly, and overstates a localised mode's participation ratio.", "columns": ["per cent of the modes", "their mean diffusivity in mm²/s", "per cent of the conductivity at 300 K", "their mean participation ratio at Γ"], "by_wavenumber_per_cm": {"0 to 100": [4.8, 1.063, 22.8, 0.4], "100 to 200": [21.9, 0.456, 43.5, 0.42], "200 to 300": [8.3, 0.366, 12.1, 0.29], "300 to 400": [11.1, 0.266, 10.6, 0.34], "400 to 500": [18.1, 0.134, 7.5, 0.31], "500 to 600": [14.3, 0.069, 2.7, 0.18], "600 to 700": [6.8, 0.041, 0.6, 0.06], "700 to 800": [3.2, 0.018, 0.1, 0.04], "800 to 900": [1.5, 0.006, 0.0, 0.03], "900 to 1000": [0.9, 0.002, 0.0, 0.03], "1900 to 2000": [0.3, 0.0, 0.0, 0.01], "2000 to 2100": [1.5, 0.001, 0.0, 0.01], "2100 to 2200": [4.9, 0.004, 0.0, 0.01], "2200 to 2300": [2.1, 0.004, 0.0, 0.02]}}, "run_times": ["r²SCAN+rVV10 relaxation, perturbation theory and Allen–Feldman sums in our DFT code, 6 runs (125 to 126 atoms): 1,369 to 2,337 s each on 16 vCPUs (AMD EPYC)."]}